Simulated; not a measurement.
{"formula": "CsCd4Sb3", "space_group": "P4/mmm", "property": "Bader charges", "method": {"name": "r²SCAN+rVV10, with Bader's analysis of the density", "program": "our DFT code", "known_error": "In our tests on over 100 crystals, our DFT code's and VASP's mean charges of an element differed by 0.01 e in the median, and by about 0.3 e at most, in perchlorates, where our DFT code's match a calculation with all the electrons."}, "notes": ["Sites are numbered by element in the order of the structure's list, and are given only where an element's atoms differ by 0.05 e or more.", "A Bader charge is not an oxidation state: in a salt it's usually smaller, and in an alloy it also counts how the atoms share the space.", "Our own script averages the atoms' charges, and gives any maximum of the density on a bond between two like atoms of a non-metal or metalloid to those atoms.", "Electrons between the atoms, as in an electride, count as an atom's unless the density has a maximum there.", "The values leave out spin–orbit coupling."], "caution": "The crystal's structure or ground state is in some doubt; see the notes after the results.", "structure": {"cell": {"a": 4.71, "c": 11.435}, "sites": [["Cs", "1a", 0, 0, 0], ["Cd", "4i", 0, 0.5, 0.3363], ["Sb", "1b", 0, 0, 0.5], ["Sb", "2h", 0.5, 0.5, 0.1929]], "relaxed_in": "r²SCAN+rVV10", "starting_structure": "a calculated one, made by putting other elements into a structure from the Materials Project or the Crystallography Open Database and relaxing it with the learned potential PET-OMat"}, "values": {"mean_charges_e": {"Cs": 0.76, "Cd": 0.35, "Sb": -0.72}, "charges_of_unlike_sites_e": {"Sb1": -0.76, "Sb2": -0.7}, "mean_basin_volumes_Å3": {"Cs": 40.0, "Cd": 23.9, "Sb": 39.4}}, "ground_state": {"method": "r²SCAN+rVV10", "program": "our DFT code", "energy_above_hull_meV_per_atom": 1, "magnetic_order": "none"}, "notes_on_the_results": {"notes": ["The remaining notes are on the crystal's structure and ground state.", "The ground state's bands, in r²SCAN+rVV10, touch or overlap only slightly, and that functional can close a real gap.", "Spin–orbit coupling takes the ground state's density of states at the Fermi level from 0.07 to 0.04 per eV per atom."]}, "run_times": {"this_property": ["Our DFT code, r²SCAN+rVV10 single point with Bader charges (8 atoms, 384 k-points): 41 s on 4 vCPUs (Intel Xeon)."]}}